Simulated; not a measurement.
{"formula": "Ca4As3", "space_group": "Pbam", "property": "point defect", "of": {"defect": "interstitial H"}, "method": {"name": "r²SCAN+rVV10 supercell at one k-point, searched from several starting structures in PBEsol, corrected for its size, and set against HSE06's band edges", "program": "VASP 6.6.1, with our DFT code for the band edges and the permittivity, and pydefect 0.10.1 for the correction", "known_error": "Hydrogen's levels were 0.07 eV from measured ones on average in eight semiconductors; formation energies were 0.5 eV off for Schottky and Frenkel pairs, nearly all in halides, and a like calculation of neutral oxygen vacancies was 0.8 eV off."}, "notes": ["Charges from +1 to −3 were calculated, in a supercell of 56 atoms whose images lie 10.3 Å apart. There, at one mean-value k-point, away from Γ, VASP relaxed 20 defect structures with PBEsol, and then, with r²SCAN+rVV10, the best at each charge that the defect held. A relaxation stops, often at its first step in the second functional, once it is predicted to gain under 4 meV more in the first or 8 meV in the second, and that gain is counted. One that runs out of steps may have up to 50 meV left. The size correction (after Kumagai and Oba) uses a static permittivity of 18 to 24 by axis.", "H₂ is taken as no richer than at 1000 K and 1 bar, and all else is at 0 K.", "Only its likeliest places were calculated, so a lower one may have been missed. Only the nearest neighbours are listed, so longer bonds may be left out."], "caution": "Some of these results are doubtful; see the notes after them.", "values": {"host_band_gap_eV": 1.13, "stable_charges": [1, -1], "transition_levels": [{"charges": "+1/-1", "above_valence_band_eV": 0.74, "below_conduction_band_eV": 0.38}], "formation_energy_with_fermi_level_at_valence_band_top_eV": {"+1": 0.47, "-1": 1.96, "-2": 3.18}, "formation_energy_with_fermi_level_in_mid_gap_eV": 1.04, "growth_for_these_energies": {"favours_the_defect": "most", "chemical_potentials_from_elements_at_0_K_eV": {"H": -0.71}, "in_equilibrium_with": ["H₂ gas at 1000 K and 1 bar"]}}, "structure": {"cell": {"a": 11.48, "b": 12.018, "c": 10.346}, "sites": [["Ca", "4e", 0, 0, 0.1852], ["Ca", "4g", 0.1014, 0.2929, 0], ["Ca", "4g", 0.2261, 0.5766, 0], ["Ca", "4h", 0.1247, 0.1365, 0.5], ["Ca", "8i", 0.0938, 0.7357, 0.2725], ["Ca", "8i", 0.1762, 0.4338, 0.3235], ["As", "4f", 0, 0.5, 0.1218], ["As", "4g", 0.1394, 0.8571, 0], ["As", "4h", 0.0388, 0.5975, 0.5], ["As", "4h", 0.1354, 0.8864, 0.5], ["As", "8i", 0.1631, 0.1763, 0.2335]], "relaxed_in": "r²SCAN+rVV10", "starting_structure": "a measured one from the Crystallography Open Database"}, "ground_state": {"method": "r²SCAN+rVV10", "program": "our DFT code", "energy_above_hull_meV_per_atom": 0, "magnetic_order": "none"}, "notes_on_the_results": {"notes": ["Aligned by the mean electrostatic potential, HSE06's valence-band top lies 0.19 eV below r²SCAN+rVV10's, and its conduction-band bottom 0.18 eV above r²SCAN+rVV10's, whose gap is 0.75 eV with the supercell's settings. Unless it is said below, a deep level stays put while those edges move, so its depth changes by that edge's shift.", "The level (+1/−1) takes more than one electron at once (negative U), and there the charge 0 lies 0.13 eV higher with its electron self-trapped (and its self-interaction taken out).", "At a charge of +1, it has 1 As at 1.61 Å. At a charge of −1, it has 4 Ca at 2.10 to 2.28 Å.", "The following capture's numbers are only for information, and aren't settled, since one of its two states is never stable. At a charge of 0 the defect can capture a hole from the valence-band top, which frees 0.88 eV. The atoms then move, by 2.8 amu^½ Å in mass-weighted distance, and give 0.51 eV to phonons, so the emission peaks at 0.37 eV. Of that relaxation, 0.08 eV is the correction for the cell's size, mostly for the ions' polarisation beyond it. The motion and its forces are only those within the cell. By the forces that set off that motion, the phonons' mean energy is 23 meV, and so the Huang–Rhys factor is 22. That makes the band 0.25 eV wide at half its height in the cold, and 0.39 eV at 300 K. The two states' parabolas cross 0.07 eV up, which is the classical barrier to capture without light. Any error in HSE06's gap passes into these energies. This capture is at the level (+1/0), 0.88 eV above the valence-band top and 0.25 eV below the conduction-band bottom. That isn't among the levels above, since the state at a charge of 0 misses being stable by 0.13 eV where it comes nearest. In that state the electron traps itself. It is shared by two As that were already bonded, and hold 31% of its orbital each. Their bond lengthens from 2.53 to 2.90 Å. The first As's 8 bonds to Ca, of 2.99 to 3.46 Å, change by between −0.15 and +0.02 Å.", "These numbers aren't settled, and are only for information. With the Fermi level at the valence-band top, the formation energy came out at 4.65 eV at a charge of −3.", "With the Fermi level at the valence-band top, the formation energy is 1.35 eV at a charge of 0. By these runs that charge is never stable.", "The remaining notes are on the crystal's structure and ground state.", "An estimate puts this formula's other structure higher. It rests on a stored DFT result in ABINIT's r²SCAN, shifted by a fit to the scale of our DFT code's r²SCAN+rVV10. Only the shift depends on a structure that a learned potential relaxed.", "At its size, the gap in r²SCAN+rVV10 is typically 20 to 40% too narrow, by our tests, and can be under half the real one."]}, "run_times": {"this_property": ["Our DFT code, r²SCAN single point (56 atoms, 8 k-points): 45 s on 4 vCPUs (AMD EPYC).", "Our DFT code, r²SCAN single point (56 atoms, 36 k-points): 40 s on 16 vCPUs (AMD EPYC).", "Our DFT code, r²SCAN single point with band energies, 2 runs (56 atoms, 3×3×3 k-mesh): 30 s (bands at 8 k-points) and 70 s (bands at 42 k-points) on 16 vCPUs (AMD EPYC).", "Our DFT code, r²SCAN single point with band energies (56 atoms, 3×3×3 k-mesh, bands at 4 k-points): 80 s on 4 vCPUs (Intel Xeon 6975P-C).", "Our DFT code, HSE06 single point with band energies (56 atoms, 4 k-points, bands at 1 k-point): 35 min on 32 vCPUs (Intel Xeon).", "Our DFT code, r²SCAN DFPT Γ-point phonons, permittivity and Born charges with their ground state (56 atoms, 3×3×3 k-mesh, further k-points of its own for the field's response): 28 s on one H100 GPU.", "pydefect, finite-size charge corrections, 29 runs: 2 to 4 s each on 4 vCPUs (AMD EPYC), summing to 67 s.", "Its runs, timed or not, include those on the perfect crystal, and any on an element, but not those behind its hull of competing phases."]}}